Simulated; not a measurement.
{"formula": "Sr2P2Se6", "space_group": "P2_1/c", "property": "orbital make-up of the electronic states", "method": {"name": "r²SCAN+rVV10, with Löwdin's projections of the states", "program": "our DFT code", "known_error": "In our tests on 61 crystals, our DFT code and VASP agreed within 0.05 eV on a centre and 1 point on a share nine times in ten, but another choice of orbitals often changes a share by 10 to 60% of itself, and typically moves a centre by 0.1 eV, or by 0.3 for an early metal's d and 0.7 for a metal's p."}, "notes": ["Our DFT code projects the states on free atoms' orbitals, made orthogonal by Löwdin's method, and our own script averages over energy, so counts and shares are approximate.", "A shell's centre is the mean energy of the middle 80% of its filled states, over all its element's atoms, and its marks are the means around their 10% and 90% points. Its count includes its share of the bonds, so a formally empty shell has one too.", "Energies are from the valence-band top, and states are counted down to −17 eV. A shell may have gaps between its marks, so its centre is a mean and needn't be a level. Weight in a distant band can pull a mark far out, and the centre too.", "The shares of the highest filled and the lowest empty state are means over any states that are degenerate with them. Those within 0.3 eV can differ, since a flatter band nearby can outweigh that state.", "The rest of the states lies in shells that aren't named, such as most elements' outer s, or in no orbital, as between the atoms. Most metals' empty p shells aren't projected on, so their neighbours' counts and shares take in part of that weight.", "The empty d shell of Sr is projected on for the shares, and not for the counts.", "The d shell of Sr is wide enough to take in part of the neighbours' states, so its weight in the filled states can be too high.", "These states are calculated without spin–orbit coupling, which would split Se 4p.", "The remaining notes are on the crystal's structure and ground state.", "The gap in r²SCAN+rVV10 is typically 20 to 30% too narrow, by our tests."], "values": {"filled_shells": {"P 3p": {"electrons_per_atom": 3.0, "centre_eV": null, "lower_mark_eV": null, "upper_mark_eV": -2.6}, "Se 4p": {"electrons_per_atom": 4.7, "centre_eV": -1.88, "lower_mark_eV": -5.2, "upper_mark_eV": -0.4}}, "shares_within_0.3_eV_of_the_valence_band_top_percent": {"Se 4p": 91, "Sr 4d": 4, "P 3p": 2, "the rest": 3}, "shares_within_0.3_eV_of_the_conduction_band_bottom_percent": {"Se 4p": 47, "Sr 4d": 10, "P 3p": 9, "the rest": 34}, "shares_of_the_highest_filled_state_percent": {"Se 4p": 94, "Sr 4d": 4, "the rest": 2}, "shares_of_the_lowest_empty_state_percent": {"Se 4p": 47, "Sr 4d": 12, "P 3p": 9, "the rest": 32}}, "structure": {"cell": {"a": 6.984, "b": 7.794, "c": 11.883, "beta": 124.42}, "sites": [["Sr", "4e", 0.213, 0.1084, 0.2511], ["P", "4e", 0.1227, 0.6064, 0.0636], ["Se", "4e", 0.109, 0.1965, 0.9461], ["Se", "4e", 0.28, 0.6996, 0.959], ["Se", "4e", 0.3676, 0.0018, 0.7655]], "relaxed_in": "r²SCAN+rVV10", "starting_structure": "a measured one from the Crystallography Open Database"}, "ground_state": {"method": "r²SCAN+rVV10", "program": "our DFT code", "energy_above_hull_meV_per_atom": 0, "magnetic_order": "none"}, "notes_on_the_results": {"notes": ["Part of P 3p lies far down, among the s bands, which pull its lower mark down to −12.6 eV, and can pull its centre too, which comes out at −6.24 eV, so neither is given as a value."]}, "run_times": {"this_property": ["Our DFT code, r²SCAN+rVV10 single point with density of states, 2 runs (20 atoms, 48 k-points, 336-point k-mesh for the density of states): 57 to 67 s each on 16 vCPUs.", "Of these, the runs added for the analysis of the shells (methods run: r²SCAN+rVV10) used 15 vCPU-minutes.", "Of these, the runs added for the analysis of the band edges (methods run: r²SCAN+rVV10) used 18 vCPU-minutes.", "A calculation may also rest on runs that weren't added for it."]}}